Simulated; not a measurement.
{"formula": "Dy2O3", "space_group": "C2/m", "property": "point defect", "of": {"defect": "Zr on Dy's site", "site": ["Dy", "4i", 0.4669, 0, 0.1869]}, "method": {"name": "r²SCAN supercell at one k-point, searched from several starting structures in PBEsol, corrected for its size, and set against HSE06's band edges", "program": "VASP 6.6.1, with our DFT code for the band edges and the permittivity, and pydefect 0.10.1 for the correction", "known_error": "Twenty donors' levels were 0.15 eV from measured ones on average, but the seven deeper than 0.1 eV were 0.4 off and the worst 1.4; formation energies were 0.5 eV off for Schottky and Frenkel pairs, nearly all in halides, and a like calculation of neutral oxygen vacancies was 0.8 eV off."}, "notes": ["Aligned by the mean electrostatic potential, HSE06's valence-band top lies 0.72 eV below r²SCAN's, and its conduction-band bottom 0.26 eV above r²SCAN's, whose gap is 4.58 eV with the supercell's settings. The 4f electrons of Dy are held in the core, so any band edge, level or trapping that they would bring is left out. Unless it is said below, a deep level stays put while those edges move, so its depth changes by that edge's shift.", "Where Zr has a partly filled d or f shell, its levels are less sure, since r²SCAN misplaces such a shell.", "The remaining notes are on the crystal's structure and ground state.", "Dy is calculated as trivalent, with its 4f electrons held in the core, so their moment and levels are left out. Its PAW file is pslibrary's, regenerated with an added f projector that was set by agreement with VASP.", "The gap in r²SCAN is usually too narrow, but the 4f levels that are left out, above all Pr's and Tb's, can really lie inside a wide gap, and make the real one narrower still."], "caution": "Some of these results are doubtful; see the notes after them.", "structure": {"cell": {"a": 13.91, "b": 3.486, "c": 8.596, "beta": 100.07}, "sites": [["Dy", "4i", 0.135, 0, 0.487], ["Dy", "4i", 0.1907, 0, 0.1373], ["Dy", "4i", 0.4669, 0, 0.1869], ["O", "2a", 0, 0, 0], ["O", "4i", 0.0287, 0, 0.6564], ["O", "4i", 0.2941, 0, 0.3764], ["O", "4i", 0.3251, 0, 0.0299], ["O", "4i", 0.3721, 0, 0.7175]], "relaxed_in": "r²SCAN", "starting_structure": "a calculated one from the Open Quantum Materials Database"}, "values": {"host_band_gap_eV": 5.56, "stable_charges": [1, 0], "further_charges_may_be_stable": true, "transition_levels": [{"charges": "+1/0", "above_valence_band_eV": null, "below_conduction_band_eV": null}], "formation_energy_with_fermi_level_at_valence_band_top_eV": {"+1": -4.12, "0": null}, "formation_energy_with_fermi_level_in_mid_gap_eV": -1.34, "growth_for_these_energies": {"favours_the_defect": "most", "chemical_potentials_from_elements_at_0_K_eV": {"Zr": -0.12, "Dy": -1.13}, "in_equilibrium_with": ["solid Zr₃O from the Materials Project", "solid Dy₄Zr₃O₁₂ (structure by analogy)"]}, "unpaired_electrons_outside_4f_shells": {"+1": 0, "0": 1}}, "ground_state": {"method": "r²SCAN", "program": "our DFT code", "energy_above_hull_meV_per_atom": 27, "magnetic_order_without_4f_moments": "none"}, "notes_on_the_results": {"notes": ["Charges from +1 to −1 were calculated, in a supercell of 75 atoms whose images lie 10.2 Å apart. There, at one mean-value k-point, away from Γ, VASP relaxed ten defect structures with PBEsol, and then, with r²SCAN, the best at each charge that the defect held. A relaxation stops, often at its first step in the second functional, once it is predicted to gain under 4 meV more in the first or 8 meV in the second, and that gain is counted. One that runs out of steps may have up to 50 meV left. The size correction (after Kumagai and Oba) uses a static permittivity of 18 to 28 by axis. Of three sites it is on the one that is lowest at a charge of +1, by 0.26 and 0.36 eV in PBEsol. Its other charges were started only there, and on another site its levels may differ.", "It isn't known whether the defect can turn negative.", "At a charge of +1, it has 6 O at 2.06 to 2.29 Å, where Dy had 6 O at 2.19 to 2.47 Å. At a charge of 0 the defect has the localised electron. 66% of its orbital is on one Zr, with 9% on one Dy nearby. The Zr's 6 bonds to O, of 2.06 to 2.29 Å, lengthen by between 0.01 and 0.12 Å.", "The following capture's numbers are only for information, and aren't settled, since the energy of one of its two charges isn't. At a charge of 0 the defect can capture a hole from the valence-band top, which frees 4.53 eV. The atoms then move, by 2.5 amu^½ Å in mass-weighted distance, and give 1.12 eV to phonons, so the emission peaks at 3.41 eV. Of that relaxation, 0.38 eV is the correction for the cell's size, mostly for the ions' polarisation beyond it. The motion and its forces are only those within the cell. By the forces that set off that motion, the phonons' mean energy is 59 meV, and so the Huang–Rhys factor is 19. That makes the band 0.61 eV wide at half its height in the cold, and 0.67 eV at 300 K. The two states' parabolas cross 2.6 eV up, which is the classical barrier to capture without light. Any error in HSE06's gap passes into these energies.", "These further numbers aren't settled. A state at a charge of −1 isn't counted, since this method can't put a further, loosely held electron on the same footing as the trapped first one. If it is counted, then by r²SCAN's own states, at +1, 0 and −1, without the trapped one, (0/−1) lies 0.14 eV below the conduction-band bottom.", "At a charge of 0 the electron settles deeply on Zr, whose empty d levels r²SCAN may put far too low, so that charge's energy and levels aren't settled.", "These numbers aren't settled, and are only for information. With the Fermi level at the valence-band top, the formation energy came out at 0.41 eV at a charge of 0. A localised carrier's energy is from an orbital of the distorted cell without it, and moves with its band edge from r²SCAN to HSE06. Counted from the valence-band top, the runs put the level (+1/0) at 4.53 eV.", "O₂ is taken as no richer than at 1000 K and 1 bar, and all else is at 0 K. With the Fermi level less than 4.12 eV above the valence-band top its energy is below zero, so it would form until it had pushed the Fermi level back.", "Only the nearest neighbours are listed, so longer bonds may be left out. HSE06 often makes so wide a gap too narrow, by a few tenths of an eV or, in the widest, by over 2 eV, so levels may lie further from one edge or both than is given, and one just inside the true gap may be missed. The edges' error also passes into the formation energies of charged states, and of those with a shallow or localised carrier.", "The remaining notes are on the crystal's structure and ground state.", "The crystal lies 27 meV per atom above another structure of this formula, one from the Materials Project in space group Ia-3."]}, "run_times": {"this_property": ["Our DFT code, r²SCAN single point (15 atoms, 60 k-points): 9 s on 4 vCPUs (AMD EPYC).", "Our DFT code, HSE06 single point with band energies (15 atoms, 36 k-points, bands at 4 k-points): 94 s on 16 vCPUs (AMD EPYC).", "Our DFT code, r²SCAN single point with band energies (15 atoms, 108 k-points, bands at 4 k-points): 11 s on 4 vCPUs (AMD EPYC).", "Our DFT code, r²SCAN DFPT Γ-point phonons, permittivity and Born charges with their ground state (15 atoms, 60 k-points, 80-point k-mesh for the field's response in a reduced basis, 192-point k-mesh for the sum of the electric susceptibility): 12 min on 16 vCPUs (Intel Xeon).", "pydefect, finite-size charge corrections, 17 runs: 2 to 5 s each on 4 vCPUs (AMD EPYC), summing to 46 s.", "Its runs, timed or not, include those on the perfect crystal, and any on an element, but not those behind its hull of competing phases."]}}